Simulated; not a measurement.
{"series": "surface segregation, as the face changes (dopant: Te; its sublattice: anion sites; crystal: GaAs; cover: none)", "what_changes": "the face", "about": "These values are gathered from the members' own records, and the series may have further members that aren't given here. A pair of members is compared in the methods that have both. The methods disagree on it if two put it in opposite orders, each by more than any stated margin, and it's otherwise too close to tell if one is within that margin. Signs are counted likewise. A percentage is null where the mean size is within the margin. Agreement between methods doesn't show that they're right.", "quantities": [{"quantity": "the segregation energy from a deep layer to the lowest site in the outermost layer of the atoms that it replaces, with any cover left in place, in eV", "methods_and_checks": ["Plane-wave PAW DFT on slabs in the DFT code, with no zero-point terms. The structures were relaxed with r²SCAN+rVV10, and any other method is a single point on those. This sort of step missed our check against measurements. Against 6 measured segregation enthalpies on Si(001) and Ge(001), r²SCAN+rVV10 was off by 0.29 eV on average (53% of their mean size), and too low in 4. On the same structures the error was 0.30 eV (53%) in HSE06-D3(BJ), 0.26 eV (47%) in rev-vdW-DF2, 0.28 eV (51%) in RPBE. Of 9 differences over 0.3 eV between those cases, r²SCAN+rVV10 had the right sign in 8, and was off by 0.39 eV (72%) on average. The references are all one laboratory's, from growth that may not have reached equilibrium, and no compound was checked. RPBE has no dispersion term, so can put a state that dispersion binds, as it does a large adsorbed molecule, far too high. The methods' agreement is therefore also counted without it. "], "members": [{"member": "(001)-c(4×4)β", "note": "Its own record lists a doubt.", "r²SCAN+rVV10": -0.66, "HSE06-D3(BJ)": -0.65, "rev-vdW-DF2": -0.54, "RPBE": -0.51}, {"member": "(001)-β2(2×4)", "note": "Its own record lists a doubt. Its deep reference's carrier is trapped far from the dopant, so the value depends on that depth.", "r²SCAN+rVV10": -0.9, "HSE06-D3(BJ)": -0.9, "rev-vdW-DF2": -0.76, "RPBE": -0.75}, {"member": "(110)", "note": "Its own record lists a doubt. On a finer k-mesh, r²SCAN+rVV10 gives -1.07 eV. The program warned of one of its states in HSE06-D3(BJ).", "r²SCAN+rVV10": -1.11, "HSE06-D3(BJ)": -1.07, "rev-vdW-DF2": -0.98, "RPBE": -1.02}, {"member": "(111)A-2×2", "note": "Its own record lists a doubt. On a finer k-mesh, r²SCAN+rVV10 gives -0.45 eV.", "r²SCAN+rVV10": -0.47, "HSE06-D3(BJ)": -0.47, "rev-vdW-DF2": -0.38, "RPBE": -0.34}, {"member": "(111)B-2×2", "note": "Its own record lists a doubt. On a finer k-mesh, r²SCAN+rVV10 gives -0.48 eV.", "r²SCAN+rVV10": -0.5, "HSE06-D3(BJ)": -0.53, "rev-vdW-DF2": -0.2, "RPBE": -0.23}], "agreement": {"margin": 0.03, "all methods but RPBE": {"on_each_member's_sign": {"agree": 5, "disagree": 0}, "on_each_pair's_order": {"agree": 9, "disagree": 1}}, "all methods": {"on_each_member's_sign": {"agree": 5, "disagree": 0}, "on_each_pair's_order": {"agree": 9, "disagree": 1}}, "HSE06-D3(BJ) against r²SCAN+rVV10": {"on_each_member's_sign": {"agree": 5, "disagree": 0}, "on_each_pair's_order": {"agree": 9, "disagree": 0, "too_close_to_tell": 1}, "mean_difference": 0.004, "mean_absolute_difference_as_percent_of_the_mean_size": 2.2, "mean_absolute_difference_in_changes_between_members_as_percent_of_their_mean_size": 8.9}, "rev-vdW-DF2 against r²SCAN+rVV10": {"on_each_member's_sign": {"agree": 5, "disagree": 0}, "on_each_pair's_order": {"agree": 9, "disagree": 0, "too_close_to_tell": 1}, "mean_difference": 0.156, "mean_absolute_difference_as_percent_of_the_mean_size": 21.4, "mean_absolute_difference_in_changes_between_members_as_percent_of_their_mean_size": 26.2}, "RPBE against r²SCAN+rVV10": {"on_each_member's_sign": {"agree": 5, "disagree": 0}, "on_each_pair's_order": {"agree": 9, "disagree": 0, "too_close_to_tell": 1}, "mean_difference": 0.158, "mean_absolute_difference_as_percent_of_the_mean_size": 21.7, "mean_absolute_difference_in_changes_between_members_as_percent_of_their_mean_size": 22.6}}}, {"quantity": "the segregation energy from a deep layer to the lowest site in the second outermost layer of the atoms that it replaces, with any cover left in place, in eV", "methods_and_checks": ["Plane-wave PAW DFT on slabs in the DFT code, with no zero-point terms. The structures were relaxed with r²SCAN+rVV10, and any other method is a single point on those. This sort of step missed our check against measurements. Against 6 measured segregation enthalpies on Si(001) and Ge(001), r²SCAN+rVV10 was off by 0.29 eV on average (53% of their mean size), and too low in 4. On the same structures the error was 0.30 eV (53%) in HSE06-D3(BJ), 0.26 eV (47%) in rev-vdW-DF2, 0.28 eV (51%) in RPBE. Of 9 differences over 0.3 eV between those cases, r²SCAN+rVV10 had the right sign in 8, and was off by 0.39 eV (72%) on average. The references are all one laboratory's, from growth that may not have reached equilibrium, and no compound was checked. RPBE has no dispersion term, so can put a state that dispersion binds, as it does a large adsorbed molecule, far too high. The methods' agreement is therefore also counted without it. "], "members": [{"member": "(001)-c(4×4)β", "note": "Its own record lists a doubt.", "r²SCAN+rVV10": -1.08, "HSE06-D3(BJ)": -1.11, "rev-vdW-DF2": -0.9, "RPBE": -0.89}, {"member": "(001)-β2(2×4)", "note": "Its own record lists a doubt. Its deep reference's carrier is trapped far from the dopant, so the value depends on that depth.", "r²SCAN+rVV10": -0.75, "HSE06-D3(BJ)": -0.75, "rev-vdW-DF2": -0.61, "RPBE": -0.59}, {"member": "(110)", "note": "Its own record lists a doubt. On a finer k-mesh, r²SCAN+rVV10 gives -0.38 eV. The program warned of one of its states in HSE06-D3(BJ).", "r²SCAN+rVV10": -0.42, "HSE06-D3(BJ)": -0.39, "rev-vdW-DF2": -0.39, "RPBE": -0.45}, {"member": "(111)A-2×2", "note": "Its own record lists a doubt.", "r²SCAN+rVV10": -0.19, "HSE06-D3(BJ)": -0.2, "rev-vdW-DF2": -0.15, "RPBE": -0.15}, {"member": "(111)B-2×2", "note": "Its own record lists a doubt. On a finer k-mesh, r²SCAN+rVV10 gives -0.72 eV.", "r²SCAN+rVV10": -0.75, "HSE06-D3(BJ)": -0.83, "rev-vdW-DF2": -0.39, "RPBE": -0.43}], "agreement": {"margin": 0.03, "all methods but RPBE": {"on_each_member's_sign": {"agree": 5, "disagree": 0}, "on_each_pair's_order": {"agree": 8, "disagree": 1, "too_close_to_tell": 1}}, "all methods": {"on_each_member's_sign": {"agree": 5, "disagree": 0}, "on_each_pair's_order": {"agree": 8, "disagree": 1, "too_close_to_tell": 1}}, "HSE06-D3(BJ) against r²SCAN+rVV10": {"on_each_member's_sign": {"agree": 5, "disagree": 0}, "on_each_pair's_order": {"agree": 9, "disagree": 0, "too_close_to_tell": 1}, "mean_difference": -0.018, "mean_absolute_difference_as_percent_of_the_mean_size": 4.7, "mean_absolute_difference_in_changes_between_members_as_percent_of_their_mean_size": 11.8}, "rev-vdW-DF2 against r²SCAN+rVV10": {"on_each_member's_sign": {"agree": 5, "disagree": 0}, "on_each_pair's_order": {"agree": 8, "disagree": 0, "too_close_to_tell": 2}, "mean_difference": 0.15, "mean_absolute_difference_as_percent_of_the_mean_size": 23.5, "mean_absolute_difference_in_changes_between_members_as_percent_of_their_mean_size": 37.9}, "RPBE against r²SCAN+rVV10": {"on_each_member's_sign": {"agree": 5, "disagree": 0}, "on_each_pair's_order": {"agree": 8, "disagree": 0, "too_close_to_tell": 2}, "mean_difference": 0.136, "mean_absolute_difference_as_percent_of_the_mean_size": 23.2, "mean_absolute_difference_in_changes_between_members_as_percent_of_their_mean_size": 40.3}}}]}